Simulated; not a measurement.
{"formula": "LaCo2AlC", "space_group": "Cmcm", "property": "Bader charges", "method": {"name": "r²SCAN, with Bader's analysis of the density", "program": "our DFT code", "known_error": "In our tests on over 100 crystals, our DFT code's and VASP's mean charges of an element differed by 0.01 e in the median, and by about 0.3 e at most, in perchlorates, where our DFT code's match a calculation with all the electrons."}, "notes": ["A Bader charge is not an oxidation state: in a salt it's usually smaller, and in an alloy it also counts how the atoms share the space.", "Our own script averages the atoms' charges, and gives any maximum of the density on a bond between two like atoms of a non-metal or metalloid to those atoms.", "Electrons between the atoms, as in an electride, count as an atom's unless the density has a maximum there.", "The remaining notes are on the crystal's structure and ground state.", "r²SCAN puts the magnetic metals Cr, Fe and Co too low in energy beside many of their compounds, so one that has been made can seem unstable, most of all where that element is among its competing phases."], "caution": "The crystal's structure or ground state is in some doubt; see the notes after the results.", "values": {"mean_charges_e": {"La": 1.58, "Co": -0.82, "Al": 1.22, "C": -1.15}, "mean_basin_volumes_Å3": {"La": 19.5, "Co": 17.0, "Al": 9.9, "C": 12.3}}, "structure": {"cell": {"a": 4.124, "b": 10.812, "c": 6.794}, "sites": [["La", "4c", 0, 0.4386, 0.25], ["Co", "8f", 0, 0.1575, 0.0671], ["Al", "4c", 0, 0.7231, 0.25], ["C", "4a", 0, 0, 0]], "relaxed_in": "r²SCAN", "starting_structure": "a calculated one from the Alexandria database"}, "ground_state": {"method": "r²SCAN", "program": "our DFT code", "energy_above_hull_meV_per_atom": 139, "magnetic_order": "antiferromagnetic"}, "notes_on_the_results": {"notes": ["The remaining notes are on the crystal's structure and ground state.", "DFT often gives a metal weak moments that the real one lacks, so this one's may not be real."]}, "run_times": {"this_property": ["Our DFT code, r²SCAN single point with Bader charges (20 atoms, 336 k-points, spin-polarised): 2.2 min on 16 vCPUs (Intel Xeon)."]}}